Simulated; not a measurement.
{"series": "A molecule breaks one of a surface atom's bonds (the etchant: F₂; the proton's relay: none; the surface: Si₀.₅Ge₀.₅(100)-(2×1), with one F on each dimer atom; the site: 4; the atom's end groups at first: F; the kind of bond: one to the solid; the earlier steps' gas: F₂)", "what_changes": "the number of earlier steps on that atom, and where an atom has unlike bonds the one that breaks", "about": "These values are gathered from the members' own records, and the series may have further members that aren't given here. A pair of members is compared in the methods that have both. The methods disagree on it if two put it in opposite orders, each by more than any stated margin, and it's otherwise too close to tell if one is within that margin. Signs are counted likewise. A percentage is null where the mean size is within the margin. Agreement between methods doesn't show that they're right.", "quantities": [{"quantity": "the adsorption energy, in eV", "methods_and_checks": ["Plane-wave PAW DFT on slabs in the DFT code, with no zero-point terms. A learned potential proposed the structures, r²SCAN+rVV10 converged them, and any other method is a single point on those. Where 17 saddles from the same search were set against experiments, mostly for small molecules on silicon and metals, r²SCAN+rVV10's energy from the gas was off by 0.38 eV on average (70% of their mean size), and too low in 16. Against seven measured activation energies of eliminations from silanes, halodisilanes and germanes in the gas, r²SCAN+rVV10 with zero-point terms was off by 0.18 eV on average (8%), and missed our mark on the changes between like reactions (0.28 eV off, or about 100% of their mean size). On those molecules ωB97M-V (7%) and CCSD(T) (5%) met our marks. The highest step of one atom's removal didn't predict the measured activation energies of eight whole etches of Si and SiO₂, and missed our mark. Three of those, all by halogens or their atoms, had a stage for which no path to a stable product was found, and the other five were off by 0.8 eV on average (about 80%). RPBE has no dispersion term, so can put a state that dispersion binds, as it does a large adsorbed molecule, far too high. The methods' agreement is therefore also counted without it."], "members": [{"member": "0, (*Ge)₂(*GeF)SiF, bond to *GeF (a dimer bond)", "note": "Its own record lists a doubt. A search for the etchant's first reaction there has a record of its own.", "r²SCAN+rVV10": -0.29, "HSE06-D3(BJ)": -0.06, "rev-vdW-DF2": -0.2, "RPBE": 0.15}, {"member": "1, (*Ge)₂SiF₂, bond to *Ge (a back bond)", "note": "Its own record lists a doubt. A search for the etchant's first reaction there has a record of its own.", "r²SCAN+rVV10": -0.23, "HSE06-D3(BJ)": -0.04, "rev-vdW-DF2": -0.14, "RPBE": 0.18}], "agreement": {"margin": 0.03, "all methods but RPBE": {"on_each_member's_sign": {"agree": 2, "disagree": 0}, "on_each_pair's_order": {"agree": 0, "disagree": 0, "too_close_to_tell": 1}}, "all methods": {"on_each_member's_sign": {"agree": 0, "disagree": 2}, "on_each_pair's_order": {"agree": 0, "disagree": 0, "too_close_to_tell": 1}}, "HSE06-D3(BJ) against r²SCAN+rVV10": {"on_each_member's_sign": {"agree": 2, "disagree": 0}, "on_each_pair's_order": {"agree": 0, "disagree": 0, "too_close_to_tell": 1}, "mean_difference": 0.21, "mean_absolute_difference_as_percent_of_the_mean_size": 80.8, "mean_absolute_difference_in_changes_between_members_as_percent_of_their_mean_size": 66.7}, "rev-vdW-DF2 against r²SCAN+rVV10": {"on_each_member's_sign": {"agree": 2, "disagree": 0}, "on_each_pair's_order": {"agree": 1, "disagree": 0}, "mean_difference": 0.09, "mean_absolute_difference_as_percent_of_the_mean_size": 34.6, "mean_absolute_difference_in_changes_between_members_as_percent_of_their_mean_size": 0.0}, "RPBE against r²SCAN+rVV10": {"on_each_member's_sign": {"agree": 0, "disagree": 2}, "on_each_pair's_order": {"agree": 0, "disagree": 0, "too_close_to_tell": 1}, "mean_difference": 0.425, "mean_absolute_difference_as_percent_of_the_mean_size": 163.5, "mean_absolute_difference_in_changes_between_members_as_percent_of_their_mean_size": 50.0}}}, {"quantity": "the reaction energy, in eV", "methods_and_checks": ["Plane-wave PAW DFT on slabs in the DFT code, with no zero-point terms. A learned potential proposed the structures, r²SCAN+rVV10 converged them, and any other method is a single point on those. Where 17 saddles from the same search were set against experiments, mostly for small molecules on silicon and metals, r²SCAN+rVV10's energy from the gas was off by 0.38 eV on average (70% of their mean size), and too low in 16. Against seven measured activation energies of eliminations from silanes, halodisilanes and germanes in the gas, r²SCAN+rVV10 with zero-point terms was off by 0.18 eV on average (8%), and missed our mark on the changes between like reactions (0.28 eV off, or about 100% of their mean size). On those molecules ωB97M-V (7%) and CCSD(T) (5%) met our marks. The highest step of one atom's removal didn't predict the measured activation energies of eight whole etches of Si and SiO₂, and missed our mark. Three of those, all by halogens or their atoms, had a stage for which no path to a stable product was found, and the other five were off by 0.8 eV on average (about 80%). RPBE has no dispersion term, so can put a state that dispersion binds, as it does a large adsorbed molecule, far too high. The methods' agreement is therefore also counted without it."], "members": [{"member": "0, (*Ge)₂(*GeF)SiF, bond to *GeF (a dimer bond)", "note": "Its own record lists a doubt. A search for the etchant's first reaction there has a record of its own.", "r²SCAN+rVV10": -7.71, "HSE06-D3(BJ)": -7.41, "rev-vdW-DF2": -7.2, "RPBE": -6.51, "ωB97M-V": -7.79}, {"member": "1, (*Ge)₂SiF₂, bond to *Ge (a back bond)", "note": "Its own record lists a doubt. A search for the etchant's first reaction there has a record of its own. It's to the lowest product found. The first search's product gives -7.06 eV in r²SCAN+rVV10.", "r²SCAN+rVV10": -7.24, "HSE06-D3(BJ)": -6.89, "rev-vdW-DF2": -6.79, "RPBE": -6.13, "ωB97M-V": -7.28}, {"member": "2, (*Ge)SiF₃, bond to *Ge (a back bond)", "note": "Its own record lists a doubt. A search for the etchant's first reaction there has a record of its own. Earlier steps left its group in a pit, and the value includes the relief of any strain there.", "r²SCAN+rVV10": -6.85, "HSE06-D3(BJ)": -6.68, "rev-vdW-DF2": -6.65, "RPBE": -7.01, "ωB97M-V": -6.82}], "agreement": {"margin": 0.03, "all methods but RPBE": {"on_each_member's_sign": {"agree": 3, "disagree": 0}, "on_each_pair's_order": {"agree": 3, "disagree": 0}}, "all methods": {"on_each_member's_sign": {"agree": 3, "disagree": 0}, "on_each_pair's_order": {"agree": 1, "disagree": 2}}, "HSE06-D3(BJ) against r²SCAN+rVV10": {"on_each_member's_sign": {"agree": 3, "disagree": 0}, "on_each_pair's_order": {"agree": 3, "disagree": 0}, "mean_difference": 0.273, "mean_absolute_difference_as_percent_of_the_mean_size": 3.8, "mean_absolute_difference_in_changes_between_members_as_percent_of_their_mean_size": 20.9}, "rev-vdW-DF2 against r²SCAN+rVV10": {"on_each_member's_sign": {"agree": 3, "disagree": 0}, "on_each_pair's_order": {"agree": 3, "disagree": 0}, "mean_difference": 0.387, "mean_absolute_difference_as_percent_of_the_mean_size": 5.3, "mean_absolute_difference_in_changes_between_members_as_percent_of_their_mean_size": 36.0}, "ωB97M-V against r²SCAN+rVV10": {"on_each_member's_sign": {"agree": 3, "disagree": 0}, "on_each_pair's_order": {"agree": 3, "disagree": 0}, "mean_difference": -0.03, "mean_absolute_difference_as_percent_of_the_mean_size": 0.7, "mean_absolute_difference_in_changes_between_members_as_percent_of_their_mean_size": 12.8}, "RPBE against r²SCAN+rVV10": {"on_each_member's_sign": {"agree": 3, "disagree": 0}, "on_each_pair's_order": {"agree": 1, "disagree": 2}, "mean_difference": 0.717, "mean_absolute_difference_as_percent_of_the_mean_size": 11.3, "mean_absolute_difference_in_changes_between_members_as_percent_of_their_mean_size": 158.1}}}]}